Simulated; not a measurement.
{"formula": "ScSn3", "space_group": "Cmcm", "property": "optical response and colour of a metal", "method": {"name": "r²SCAN", "program": "dft", "known_error": "In our tests on 21 metals, its reflectance near 633 nm missed the measured one by 4 percentage points in the median, but by 19 to 28 in copper, TiN and AuAl₂, and in an earlier test by 38 in VN."}, "notes": ["The spectrum is that of independent particles, without local fields or spin–orbit coupling. The free electrons' damping isn't calculated, but taken as 0.1 eV. The transitions between bands are smeared by 0.1 eV, and their lifetimes, which would smooth peaks and dips, are left out.", "A reflectance is a flat surface's at normal incidence, and the colour is that of its mirror reflection in daylight. They and ε are means over polarisations. The film is free-standing and has that mean ε, and the sunlight is AM1.5G. The sphere is far smaller than the wavelength, and a value for a range is a mean over photon energy.", "The lowest plasmon is taken as the first energy at which ε₁ rises through zero with an ε₂ under 2, or under 5 if that zero is sharp. The strongest peak of energy loss can lie far higher. Over 8 eV ε₁ often grazes zero, so the plasmon can be many eV wide, and another zero could have counted. Its energy hasn't been tested against measurement.", "The remaining notes are on the crystal's structure and ground state.", "r²SCAN puts grey tin, the reference for Sn, about 0.1 eV per atom too far below white tin, the metal (against the real difference in Mehl et al., arXiv:2010.07168). So a metal's formation energy can be about 0.1 eV too high for each Sn atom, as our fit to measured intermetallics also finds, with a wide scatter. That changes its energy above the hull only where elemental Sn is a competing phase."], "values": {"unscreened_plasma_energy_of_free_electrons_eV": 4.7, "least_unscreened_plasma_energy_over_polarisations_eV": 3.47, "polarisation_of_plasmon_and_onset": "along c", "lowest_plasmon_eV": 14.22, "interband_onset_eV": null, "reflectance_percent": {"450 nm": 62, "550 nm": 65, "633 nm": 69, "650 nm": 68}, "permittivity_at_633_nm": {"ε1": -12, "ε2": 30}, "interband_ε2": {"0.5 eV": 73, "0.75 eV": 64, "1 eV": 57, "1.25 eV": 50, "1.5 eV": 40, "2 eV": 28, "3 eV": 16, "5 eV": 7.4}, "plasmonic_quality_−ε1/ε2_at_633_nm": 0.41, "colour_CIELAB": {"L*": 85, "a*": 2, "b*": 3, "C*": 4}, "sunlight_absorbed_by_an_opaque_piece_percent": 31, "daylight_through_a_10_nm_film_percent": 17, "width_of_hyperbolic_range_eV": 0.0, "absorption_of_a_small_sphere_in_water_um2_per_um3": {"400 to 700 nm": 12, "700 to 1350 nm": 3.1}, "mean_interband_ε2_from_800_to_2500_nm": 56}, "structure": {"cell": {"a": 4.289, "b": 21.336, "c": 4.317}, "sites": [["Sc", "4c", 0, 0.0759, 0.25], ["Sn", "4c", 0, 0.4531, 0.25], ["Sn", "4c", 0, 0.6813, 0.25], ["Sn", "4c", 0, 0.8184, 0.25]], "relaxed_in": "r²SCAN", "starting_structure": "a calculated one from the Alexandria database"}, "ground_state": {"method": "r²SCAN", "program": "dft", "energy_above_hull_meV_per_atom": 27, "magnetic_order": "none"}, "notes_on_the_results": {"notes": ["The free electrons' plasma energy is 4.70 eV (5.2 along a, 3.5 along b and 5.2 along c). The plasmon is given for light polarised along c, where the crystal conducts best. With the transitions between bands, the lowest plasmon lies at 14.22 eV, where that polarisation's ε₁ rises through zero and ε₂, with the free electrons' part, is 0.14.", "For light polarised along c, the ε₂ of the transitions between bands is already over 1 at 0.3 eV, the lowest energy that is looked at, so no onset is given. A clear window, in which it stays under 1 just above the plasmon, is looked for only where the plasmon lies under 5 eV.", "The absorption of a small sphere of it in water has no strong, clear peak between 0.5 and 5 eV, but rises to 66 μm² per μm³ by 5 eV. The sphere's plasmon needs ε₁ near −3.5 and a small ε₂.", "From 0.51 eV to 1.38 eV, ε₁ is negative for one polarisation and positive for another. But to count as hyperbolic it has to be larger in size than ε₂ in both, and no such range is 0.05 eV wide. Within that stretch it comes nearest at 0.84 eV, where ε is −33 + 62i along a, 21 + 60i along b and −24 + 70i along c."]}, "run_times": {"this_property": ["r²SCAN single point with independent-particle optics (8 atoms, 280 k-points, 120 bands, k·p interpolation between the k-points): 85 s on 4 vCPUs (AMD EPYC)."]}}